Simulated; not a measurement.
{"formula": "Al(OH)3", "space_group": "P2_1/c", "property": "relaxed structure and formation energy", "method": {"name": "r²SCAN+rVV10", "program": "dft", "known_error": "On layered crystals in our tests, it missed measured formation enthalpies by 0.08 eV per atom and volumes by 1.9% on average. Its competing phases and elements may have used any of our builds. Put on one zero, their energies agreed within 0.13 meV per atom in nine of ten, but about one magnetic run in fifty ended in another state."}, "notes": ["The hull is built from a list of measured and predicted phases of these elements, in the same method. Most of those were relaxed by a learned potential and then loosely by DFT, which in a few left the potential's cell as it was.", "The formation energy leaves out zero-point energy, which matters with so much hydrogen.", "A label such as Al1 counts that element's sites, in the structure's order.", "The formation energy is relative to fcc Al, O₂ molecules and H₂ molecules.", "A real form can lie above another if it is made at high pressure or temperature. DFT can also misrank two forms, as r²SCAN puts rutile above anatase, and hcp Co above bcc.", "The gap in r²SCAN+rVV10 is typically 20 to 30% too narrow, by our tests."], "structure": {"cell": {"a": 8.594, "b": 5.033, "c": 12.424, "beta": 129.73}, "sites": [["Al", "4e", 0.163, 0.0254, 0.4978], ["Al", "4e", 0.33, 0.5327, 0.4979], ["O", "4e", 0.0929, 0.7177, 0.393], ["O", "4e", 0.1061, 0.6361, 0.1061], ["O", "4e", 0.21, 0.2188, 0.3873], ["O", "4e", 0.2734, 0.152, 0.1047], ["O", "4e", 0.4117, 0.6329, 0.3916], ["O", "4e", 0.4275, 0.6439, 0.1038], ["H", "4e", -0.0036, 0.7209, 0.2908], ["H", "4e", 0.1759, 0.0531, 0.1043], ["H", "4e", 0.2038, 0.611, 0.2072], ["H", "4e", 0.2993, 0.1403, 0.3742], ["H", "4e", 0.4365, 0.6817, 0.8853], ["H", "4e", 0.4857, 0.1593, 0.2941]], "relaxed_in": "r²SCAN+rVV10", "before_relaxation": {"source": "a measured one from the Crystallography Open Database", "space_group": "P2_1/c", "cell": {"a": 8.684, "b": 5.078, "c": 12.523, "beta": 129.19}, "sites": [["Al", "4e", 0.1632, 0.0236, 0.4976], ["Al", "4e", 0.3298, 0.5295, 0.4977], ["O", "4e", 0.0977, 0.7178, 0.3948], ["O", "4e", 0.1028, 0.6315, 0.1044], ["O", "4e", 0.2106, 0.2183, 0.3885], ["O", "4e", 0.2715, 0.1558, 0.1023], ["O", "4e", 0.4137, 0.6293, 0.3932], ["O", "4e", 0.4209, 0.6491, 0.1015], ["H", "4e", 0.011, 0.724, 0.304], ["H", "4e", 0.193, 0.073, 0.098], ["H", "4e", 0.193, 0.637, 0.19], ["H", "4e", 0.275, 0.152, 0.376], ["H", "4e", 0.422, 0.699, 0.893], ["H", "4e", 0.495, 0.16, 0.31]]}}, "values": {"formation_energy_eV_per_atom": -1.915, "energy_above_hull_meV_per_atom": 12, "cohesive_energy_eV_per_atom": 4.67, "band_gap_eV": 5.87, "gap_is_direct": false, "least_direct_gap_eV": 5.96, "density_g_per_cm3": 2.51, "volume_Å3_per_atom": 7.38, "magnetic_order": "none", "dimensions_of_bonding": 2, "is_polar": false, "nearest_neighbours_Å": {"O–H": 0.97, "Al–O": 1.82}, "neighbours": {"Al1 and Al2": "6 O at 1.82 to 1.95 Å [AlO₆ octahedron, angles 80 to 97°]", "O1, O2, O3, O4, O5 and O6": "1 H at 0.97 to 0.98 Å and 2 Al at 1.82 to 1.95 Å (Al–O–Al 96 to 102°)", "H1": "1 O at 0.98 Å, facing 1 O at 1.74 Å (O–H···O 169°)", "H2 and H4": "1 O at 0.97 Å, facing 1 O at 2.18 to 2.19 Å (O–H···O 137 to 152°)", "H3, H5 and H6": "1 O at 0.97 to 0.98 Å, facing 1 O at 1.79 to 1.97 Å (O–H···O 161 to 166°)"}, "shortest_distances_of_other_pairs_Å": {"Al–Al": 2.85}, "lowest_mixture_of_other_formulas": [{"formula": "AlO(OH)", "space_group": "Pnma", "share_of_atoms": 0.571, "formation_energy_eV_per_atom": -2.55, "structure_is_from": "the Materials Project"}, {"formula": "H2O", "space_group": "R-3", "share_of_atoms": 0.429, "formation_energy_eV_per_atom": -1.067, "structure_is_from": "the Materials Project"}], "energy_above_that_mixture_meV_per_atom": 0}, "measured": ["Measured at an unlisted temperature: a = 8.684 Å, b = 5.078 Å, c = 12.523 Å and β = 129.19° (Saalfeld and Wedde, Zeitschrift für Kristallographie 139, 129, 1974; COD 1200016). The relaxed volume is 3.4% smaller. In the measured cell, the relaxed fractional coordinates put every atom but H within 0.06 Å of its measured place, and every H within 0.24 Å. A measured place of H is often rough, above all where it was found with X-rays, which hardly see H and put it too near the atom that it is bonded to.", "The measured enthalpy of formation is −1.915 eV per atom, at 298 K, by calorimetry, taken here to be of the form with space group P2_1/c (quoted by Apps et al., Lawrence Berkeley Laboratory Report LBL-21482, 1988).", "The measured standard entropy is 9.78 J/(K·mol of atoms), at 298.15 K, by adiabatic calorimetry (Hemingway et al., Journal of Research of the U.S. Geological Survey, 1977).", "A measured enthalpy of formation is usually for about 298 K, and from the elements in their standard states. It includes zero-point motion and the heat that the compound and its elements take up from 0 K, which a calculated formation energy leaves out.", "Measured: cohesive energy 4.4381 eV per atom (enthalpy of atomisation at 298.15 K).", "Measured: cohesive energy 716.42 kcal/mol, or 4.4381 eV per atom (enthalpy of atomisation at 298.15 K).", "Measured: cohesive energy 716.42 kcal/mol (enthalpy of atomisation at 298.15 K).", "Measured: density 2420 kg/m³ (gibbsite, γ, 293 K).", "Measured: density 2.441 g/cm³ (gibbsite, 298 K, X-ray density).", "Measured: density 2.53 g/cm³ (bayerite, 298 K).", "Measured: formation enthalpy -1293 kJ/mol (gibbsite, 298 K).", "Measured: formation enthalpy -2562.7 kJ/mol for Al2O3(H2O)3 (gibbsite, 298 K).", "Measured: volume 7.39 Å³/atom (diffraction).", "Measured: volume 7.64 Å³/atom (diffraction)."], "notes_on_the_results": {"notes": ["DFT reaches this structure both by itself and after a learned potential has taken the relaxation's first steps. No distortion of lower symmetry was looked for, except any that an order of spins or orbitals brings, so the crystal may be unstable against one.", "Through its 6 O, each Al shares edges with 3 Al.", "The strongest bonds, judged by their lengths, form layers, and the shortest contact between those is O–H at 1.74 Å. Between atoms other than H it is O–O at 2.71 Å.", "The crystal lies 12 meV per atom above another structure of this formula, one from the Materials Project in space group P2_12_12_1. That structure has a formation energy of −1.926 eV per atom and 6.6 Å³ per atom, and is listed with 28 atoms in its primitive cell. On its own mesh of k-points, that structure's gap is 6.7 eV in r²SCAN+rVV10. The Materials Project or the COD lists a sample in that space group.", "The relaxed crystal is itself among the listed phases, one from the Materials Project, and the Materials Project or the COD lists a sample in its space group.", "No moments survive from a start with parallel spins.", "The band gap is indirect, from the zone-boundary point k = (0.5, 0.5, −0.5) to Γ. The least direct gap lies at Γ. Here k is in the reciprocal axes of the conventional cell."]}, "run_times": {"relaxation_and_ground_state": ["The learned potential PET-MAD, first guess at the structure, which DFT may not use (56 atoms): 16 s on 4 vCPUs (AMD EPYC).", "r²SCAN+rVV10 single point, 2 runs (56 atoms, 24 k-points, spin-polarised): 11 s each on 16 vCPUs (AMD EPYC).", "r²SCAN+rVV10 relaxation, 4 runs (56 atoms): from 11 s (16 k-points, 7 steps) to 15 s (24 k-points, 9 steps) on 16 vCPUs (AMD EPYC), summing to 52 s.", "r²SCAN+rVV10 single point with band energies, 2 runs (56 atoms, 24 k-points): 10 s (bands at 11 k-points) and 19 s (bands at 69 k-points) on 16 vCPUs (AMD EPYC).", "Together these used 29 vCPU-minutes."]}}